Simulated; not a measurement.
{"formula": "La3NiC4", "space_group": "C2/m", "property": "plasma frequency and Fermi velocity", "method": {"name": "r²SCAN", "program": "The DFT code and BoltzTraP2 26.3.1", "known_error": "In our tests on 28 metals, its plasma frequencies missed the measured ones by 13% in the median and were mostly too high, most of all in the magnets Fe and FeSn, at 1.7 and 2.6 times the measured."}, "notes": ["BoltzTraP2 interpolated the bands from 1214 irreducible k-points. The sums over the Fermi surface are at 300 K, without spin–orbit coupling. The plasma frequency is Drude's, unscreened. All electrons are taken to have one mean free path λ, which isn't calculated. Correlations that make electrons heavier are left out."], "values": {"plasma_frequency_eV": 3.25, "rms_fermi_velocity_1e5_m_per_s": 3.52, "resistivity_times_mean_free_path_1e-16_ohm_m2": 18.1, "lowest_plasma_frequency_eV": 2.72, "highest_plasma_frequency_eV": 3.97, "resistivity_times_mean_free_path_along_best_axis_1e-16_ohm_m2": 13.0, "resistivity_times_mean_free_path_along_worst_axis_1e-16_ohm_m2": 22.7}, "structure": {"cell": {"a": 16.391, "b": 3.868, "c": 4.425, "beta": 99.68}, "sites": [["La", "2a", 0, 0, 0], ["La", "4i", 0.1758, 0, 0.7106], ["Ni", "2d", 0, 0.5, 0.5], ["C", "4i", 0.3373, 0, 0.7794], ["C", "4i", 0.4061, 0, 0.6574]], "relaxed_in": "r²SCAN", "starting_structure": "a calculated one from the Alexandria database"}, "ground_state": {"method": "r²SCAN", "program": "dft", "energy_above_hull_meV_per_atom": 6, "magnetic_order": "none"}, "notes_on_the_results": {"notes": ["The plasma frequency is 3.97 eV at 14° from a, 2.91 at 14° from the normal to the ab plane and 2.72 along b, with a root mean square of 3.25. On their own k-mesh, these sums have 0.56 states per eV and atom at the Fermi level.", "The resistivity times λ is 13.0 × 10⁻¹⁶ Ω m² at 14° from a, 22.1 at 14° from the normal to the ab plane and 22.7 along b, with a harmonic mean of 18.1."]}, "run_times": {"this_property": ["r²SCAN single point with band energies, 5 runs (8 atoms, 320 k-points): from 8 s (bands at 164 k-points) to 23 s (bands at 1,214 k-points) on 16 vCPUs (AMD EPYC), summing to 68 s.", "BoltzTraP2, band interpolation and Boltzmann transport, 3 runs (8 atoms, 4 bands): from 2 s (164 irreducible k-points) to 6 s (1,214 irreducible k-points) on 4 vCPUs (Intel Xeon), summing to 11 s.", "Together these used 19 vCPU-minutes."]}}